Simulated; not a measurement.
{"formula": "Mg3W2Al18", "space_group": "Fd-3m", "property": "optical response and colour of a metal", "method": {"name": "r²SCAN", "program": "dft", "known_error": "In our tests on 21 metals, its reflectance near 633 nm missed the measured one by 4 percentage points in the median, but by 19 to 28 in copper, TiN and AuAl₂, and in an earlier test by 38 in VN."}, "notes": ["The spectrum is that of independent particles, without local fields or spin–orbit coupling. The free electrons' damping isn't calculated, but taken as 0.1 eV. The transitions between bands are smeared by 0.1 eV, and their lifetimes, which would smooth peaks and dips, are left out.", "A reflectance is a flat surface's at normal incidence, and the colour is that of its mirror reflection in daylight. They and ε are means over polarisations. The film is free-standing and has that mean ε, and the sunlight is AM1.5G. The sphere is far smaller than the wavelength, and a value for a range is a mean over photon energy. The dip is the lowest clear local minimum from 390 to 750 nm, and its place is only rough.", "The lowest plasmon is taken as the first energy at which ε₁ rises through zero with an ε₂ under 2, or under 5 if that zero is sharp. The strongest peak of energy loss can lie far higher. Over 8 eV ε₁ often grazes zero, so the plasmon can be many eV wide, and another zero could have counted. Its energy hasn't been tested against measurement."], "values": {"unscreened_plasma_energy_of_free_electrons_eV": 2.15, "lowest_plasmon_eV": 16.75, "interband_onset_eV": null, "reflectance_percent": {"450 nm": 67, "550 nm": 66, "633 nm": 67, "650 nm": 67}, "permittivity_at_633_nm": {"ε1": -6.5, "ε2": 41}, "dip_in_reflectance": {"wavelength_nm": 490, "reflectance_percent": 64}, "interband_ε2": {"0.5 eV": 114, "0.75 eV": 69, "1 eV": 52, "1.25 eV": 59, "1.5 eV": 55, "2 eV": 40, "3 eV": 24, "5 eV": 6.9}, "plasmonic_quality_−ε1/ε2_at_633_nm": 0.16, "colour_CIELAB": {"L*": 85, "a*": 1, "b*": 0, "C*": 1}, "sunlight_absorbed_by_an_opaque_piece_percent": 33, "daylight_through_a_10_nm_film_percent": 11, "absorption_of_a_small_sphere_in_water_um2_per_um3": {"400 to 700 nm": 8.3, "700 to 1350 nm": 2.7}, "mean_interband_ε2_from_800_to_2500_nm": 65}, "structure": {"origin_choice": 2, "cell": {"a": 14.577}, "sites": [["Mg", "8a", 0.125, 0.125, 0.125], ["Mg", "16c", 0, 0, 0], ["W", "16d", 0.5, 0.5, 0.5], ["Al", "48f", 0.4829, 0.125, 0.125], ["Al", "96g", 0.0588, 0.0588, 0.3235]], "relaxed_in": "r²SCAN", "starting_structure": "a calculated one from the Materials Project"}, "ground_state": {"method": "r²SCAN", "program": "dft", "energy_above_hull_meV_per_atom": 0, "magnetic_order": "none"}, "notes_on_the_results": {"notes": ["The mean ε₁ first rises through zero at 0.26 eV, but with an ε₂ of 206 that is too damped to count as a plasmon. The lowest zero that is sharp, or has little loss, is the plasmon at 16.75 eV.", "The mean ε₂ of the transitions between bands is already over 1 at 0.3 eV, the lowest energy that is looked at, so no onset is given. A clear window, in which it stays under 1 just above the plasmon, is looked for only where the plasmon lies under 5 eV.", "The absorption of a small sphere of it in water has no strong, clear peak between 0.5 and 5 eV, but rises to 51 μm² per μm³ by 5 eV. The sphere's plasmon needs ε₁ near −3.5 and a small ε₂."]}, "run_times": {"this_property": ["r²SCAN single point with independent-particle optics (46 atoms, 5×5×5 k-mesh, 248 empty bands): 21 min on 16 vCPUs (AMD EPYC)."]}}